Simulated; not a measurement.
{"formula": "Pd6Ge2Si", "space_group": "P-62m", "property": "plasma frequency and Fermi velocity", "method": {"name": "r²SCAN", "program": "The DFT code and BoltzTraP2 26.3.1", "known_error": "In our tests on 28 metals, its plasma frequencies missed the measured ones by 13% in the median and were mostly too high, most of all in the magnets Fe and FeSn, at 1.7 and 2.6 times the measured."}, "notes": ["BoltzTraP2 interpolated the bands from 336 irreducible k-points. The sums over the Fermi surface are at 300 K, without spin–orbit coupling. The plasma frequency is Drude's, unscreened. All electrons are taken to have one mean free path λ, which isn't calculated. Correlations that make electrons heavier are left out."], "values": {"plasma_frequency_eV": 4.65, "rms_fermi_velocity_1e5_m_per_s": 7.62, "resistivity_times_mean_free_path_1e-16_ohm_m2": 17.8, "lowest_plasma_frequency_eV": 4.45, "highest_plasma_frequency_eV": 5.03, "resistivity_times_mean_free_path_along_best_axis_1e-16_ohm_m2": 14.8, "resistivity_times_mean_free_path_along_worst_axis_1e-16_ohm_m2": 19.8}, "structure": {"cell": {"a": 6.614, "c": 3.489}, "sites": [["Pd", "3f", 0.2578, 0, 0], ["Pd", "3g", 0.6094, 0, 0.5], ["Ge", "2c", "1/3", "2/3", 0], ["Si", "1b", 0, 0, 0.5]], "relaxed_in": "r²SCAN", "starting_structure": "a calculated one from the Open Quantum Materials Database"}, "ground_state": {"method": "r²SCAN", "program": "dft", "energy_above_hull_meV_per_atom": 0, "magnetic_order": "none"}, "notes_on_the_results": {"notes": ["The plasma frequency is 4.45 eV in the ab plane and 5.03 along c, with a root mean square of 4.65. On their own k-mesh, these sums have 0.21 states per eV and atom at the Fermi level.", "The resistivity times λ is 19.8 × 10⁻¹⁶ Ω m² in the ab plane and 14.8 along c, with a harmonic mean of 17.8."]}, "run_times": {"this_property": ["r²SCAN single point with band energies, 2 runs (9 atoms, 396 k-points): 19 s (bands at 56 k-points) and 30 s (bands at 140 k-points) on 4 vCPUs (AMD EPYC).", "r²SCAN single point with band energies, 3 runs (9 atoms, 396 k-points): from 17 s (bands at 336 k-points) to 19 s (bands at 320 k-points) on 16 vCPUs (AMD EPYC), summing to 55 s.", "BoltzTraP2, band interpolation and Boltzmann transport, 3 runs (9 atoms, 4 bands): from 6 s (336 irreducible k-points) to 10 s (140 irreducible k-points) on 4 vCPUs (AMD EPYC), summing to 25 s.", "Together these used 20 vCPU-minutes."]}}